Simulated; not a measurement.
{"material": "amorphous Si₇₃La₂₇ oxide", "family": "silicate glasses and oxynitrides", "design": {"base": "Si", "second": "La", "second_percent": 27, "third": null, "third_percent": 0, "fourth": null, "fourth_percent": 0, "nitrogen": 0}, "nominal_atomic_percent": {"La": 9.42, "O": 65.1, "Si": 25.48}, "method": "One cell of this glass, which learned potentials quenched from the melt and DFT then relaxed. One cell's values scatter about the glass's. Springs kept the hot anions from pairing. So fast a quench leaves more disorder than a real glass has, and the composition may really crystallise or unmix. VASP then calculated the cells in r²SCAN+rVV10 at one k-point, without spin. A cell counts as relaxed if no force is over 0.15 eV/Å. A learned potential proposes how the ions follow a strain or a field, and directions in which it slides are pinned. That can leave one cell's modulus a fifth too high. The moduli are Voigt's averages, an upper bound. Neighbours are counted within 1.32 times the cation's usual distance to its three nearest anions, and their means are over the cations. The mean bond length averages each kind of bond's median. The formation energy is from the elements' crystals and molecules, whose runs had their own cutoff and k-meshes, with no correction. The electrons' responses are plain r²SCAN's. The spectrum is of independent electrons on a finer mesh, with the empty bands raised by HSE06's shift. Tauc's line is fitted where α is 30,000 to 200,000 per cm, and no gap is given where it ends well below the cells' lowest transitions. The index is at 633 nm, from ε∞ in a finite field, with that spectrum's dispersion.", "check_against_measurements": {"summary": "Against measurements on dense films and bulk glasses of oxides and oxynitrides, this method's mean error, and its root-mean-square error in a change, were: density 1% low and 5% (45 cases); Young's modulus 18% low and 21% (29 cases); index 1% high and 3% (34 cases); dielectric constant κ 3% low and 37% (76 cases); Tauc gap 13% low and 23% (31 cases, and 1 with no value). Over amorphous materials of all sorts, they were 1% high and 2% for 50 bond lengths, and 1% high and 13% for 53 coordination numbers. No formation energy or thermal conductivity was compared.", "properties": {"density": {"bar": "met", "least_change_taken_as_resolved": "12%"}, "Young's modulus": {"bar": "missed, with an error in a change of 21% (23% among films), against a bar of 11% and 64% for predicting no change", "least_change_taken_as_resolved": "26%"}, "refractive index": {"bar": "missed, with an error in a change of 4.1% among films, against a bar of 3.5% and 19% for predicting no change", "least_change_taken_as_resolved": "7%"}, "dielectric constant κ": {"bar": "missed, with an error in a change of 37% (45% among films), against a bar of 15% and 90% for predicting no change", "least_change_taken_as_resolved": "57%"}, "Tauc gap": {"bar": "missed, with an error in a change of 23%, against a bar of 9% and 39% for predicting no change", "least_change_taken_as_resolved": "26%"}, "mean bond length": {"bar": "missed, with an error in a change of 2.7% among films, against a bar of 2% and 22% for predicting no change", "least_change_taken_as_resolved": "4%"}, "mean coordination number": {"bar": "missed, with an error in a change of 13% (15% among films), against a bar of 10% and 69% for predicting no change", "least_change_taken_as_resolved": "17%"}}}, "atoms_in_the_cell": {"La": 10, "O": 67, "Si": 26}, "density_g_per_cm3": 3.752, "youngs_modulus_gpa": 66.189, "mean_coordination": 4.889, "mean_bond_length_angstrom": 1.998, "formation_energy_ev_per_atom": -3.213, "static_dielectric_constant": 9.569, "refractive_index": 1.688, "tauc_gap_ev": 6.651, "bulk_modulus_gpa": 48.037, "shear_modulus_gpa": 26.052, "electronic_dielectric_constant": 2.808, "hse06_gap_between_levels_at_gamma_ev": 6.294, "failures": [], "structure_from_the_learned_potential": {"cubic_cell_side_angstrom": 11.261, "positions_angstrom": {"La": [[4.428, 0.781, 8.578], [1.796, 9.042, 7.644], [11.238, 5.05, 11.092], [4.419, 8.138, 3.374], [1.23, 10.385, 3.435], [4.478, 1.561, 4.344], [0.026, 1.191, 9.822], [6.715, 7.413, 7.461], [7.785, 10.082, 9.889], [3.528, 2.086, 0.952]], "O": [[0.451, 3.815, 4.539], [1.38, 1.405, 5.057], [4.867, 2.503, 6.669], [1.802, 8.223, 3.188], [7.557, 2.626, 4.134], [8.279, 8.323, 3.085], [5.575, 6.273, 3.429], [6.981, 4.284, 6.031], [2.039, 9.791, 9.738], [6.934, 7.693, 0.76], [1.918, 0.673, 7.703], [10.296, 10.071, 3.347], [8.19, 0.886, 6.495], [5.119, 4.118, 10.888], [10.746, 7.678, 7.713], [3.616, 0.248, 2.39], [3.181, 4.841, 8.595], [2.228, 4.671, 6.246], [8.551, 2.247, 1.819], [10.962, 7.617, 10.327], [8.11, 10.073, 4.936], [10.779, 1.247, 7.037], [4.719, 0.194, 11.24], [6.72, 1.066, 9.111], [4.575, 6.681, 0.091], [0.917, 3.521, 9.434], [6.096, 3.949, 8.408], [4.791, 5.334, 6.686], [8.754, 5.04, 4.124], [3.612, 10.147, 4.816], [9.927, 5.575, 9.317], [10.818, 6.568, 3.273], [0.772, 10.365, 5.911], [3.17, 9.513, 0.902], [9.246, 8.824, 0.675], [10.323, 10.14, 9.953], [4.094, 4.726, 1.877], [5.853, 1.715, 2.333], [3.267, 2.382, 9.757], [10.266, 4.241, 2.122], [8.909, 6.278, 1.614], [5.846, 11.103, 5.85], [8.537, 7.934, 9.184], [8.626, 6.573, 6.644], [6.673, 4.185, 2.225], [4.864, 3.749, 4.156], [4.088, 9.969, 7.454], [8.88, 0.934, 10.47], [7.407, 9.792, 7.509], [7.57, 3.337, 10.418], [10.001, 8.279, 5.21], [2.891, 7.11, 7.174], [11.015, 1.859, 2.97], [5.454, 8.457, 5.643], [2.353, 2.533, 3.008], [1.271, 6.295, 1.338], [2.643, 4.595, 11.027], [1.933, 5.875, 3.979], [5.498, 9.638, 2.034], [5.902, 8.395, 9.679], [9.005, 2.444, 8.434], [6.694, 5.936, 9.98], [9.363, 3.182, 5.914], [0.61, 9.457, 0.76], [1.71, 0.481, 0.218], [11.217, 5.996, 5.867], [10.842, 2.584, 0.39]], "Si": [[5.328, 4.765, 3.021], [7.434, 10.749, 6.218], [9.312, 1.942, 6.929], [5.619, 3.91, 6.839], [10.09, 7.086, 6.29], [4.705, 9.847, 5.969], [1.949, 10.138, 0.026], [2.485, 3.766, 9.548], [6.021, 7.238, 10.76], [8.327, 7.799, 1.568], [4.075, 5.17, 0.336], [1.124, 5.138, 5.173], [7.972, 1.953, 9.636], [4.423, 10.546, 1.301], [9.645, 5.54, 2.878], [10.632, 9.035, 11.067], [1.009, 2.481, 3.85], [10.119, 2.621, 1.813], [1.151, 6.779, 2.838], [7.137, 2.644, 2.541], [0.93, 0.617, 6.447], [8.16, 3.828, 5.042], [6.41, 4.337, 9.921], [9.924, 7.143, 9.076], [9.215, 9.208, 4.125], [3.234, 5.569, 7.144]]}}, "structure_relaxed_by_dft": {"cubic_cell_side_angstrom": 11.22, "positions_angstrom": {"La": [[4.279, 0.483, 8.857], [1.698, 9.0, 7.77], [11.16, 4.997, 11.038], [4.345, 8.056, 3.332], [1.301, 10.368, 3.444], [4.487, 1.633, 4.437], [0.051, 1.186, 9.793], [6.685, 7.317, 7.323], [7.824, 9.964, 9.767], [3.519, 2.149, 1.043]], "O": [[0.403, 3.788, 4.592], [1.36, 1.382, 5.109], [4.829, 2.544, 6.658], [1.761, 8.175, 3.173], [7.521, 2.668, 4.123], [8.294, 8.377, 2.975], [5.69, 6.307, 3.35], [6.926, 4.34, 6.023], [2.446, 9.867, 9.776], [6.928, 7.85, 0.64], [1.764, 0.629, 7.805], [10.31, 10.113, 3.286], [8.043, 0.942, 6.453], [5.08, 4.113, 10.864], [10.704, 7.652, 7.622], [3.607, 0.333, 2.484], [3.183, 4.785, 8.583], [2.244, 4.681, 6.203], [8.516, 2.17, 1.821], [10.993, 7.52, 10.174], [8.077, 10.141, 4.822], [10.641, 1.196, 6.984], [4.714, 0.178, 0.087], [6.646, 0.954, 9.147], [4.554, 6.699, 0.037], [0.907, 3.493, 9.385], [6.131, 3.972, 8.41], [4.776, 5.376, 6.723], [8.672, 5.088, 4.101], [3.537, 10.066, 4.737], [9.89, 5.482, 9.215], [10.732, 6.568, 3.191], [0.775, 10.273, 5.946], [3.213, 9.501, 1.109], [9.315, 8.772, 0.565], [10.488, 10.045, 9.768], [4.087, 4.813, 1.882], [5.81, 1.719, 2.343], [3.238, 2.327, 9.785], [10.165, 4.218, 2.121], [8.808, 6.268, 1.544], [5.77, 11.022, 5.785], [8.523, 7.845, 9.105], [8.626, 6.519, 6.56], [6.673, 4.167, 2.149], [4.883, 3.808, 4.121], [3.961, 9.921, 7.369], [8.881, 0.837, 10.404], [7.405, 9.722, 7.395], [7.504, 3.224, 10.458], [9.918, 8.306, 5.135], [2.799, 7.091, 7.245], [10.965, 1.847, 3.008], [5.359, 8.383, 5.615], [2.33, 2.572, 3.07], [1.243, 6.284, 1.267], [2.616, 4.562, 11.007], [1.907, 5.796, 3.874], [5.529, 9.665, 2.223], [5.862, 8.327, 9.511], [8.895, 2.414, 8.424], [6.744, 5.888, 10.048], [9.293, 3.224, 5.93], [0.729, 9.32, 0.655], [1.729, 0.468, 0.316], [11.216, 6.052, 5.762], [10.819, 2.556, 0.418]], "Si": [[5.37, 4.8, 2.976], [7.371, 10.727, 6.135], [9.205, 1.952, 6.907], [5.595, 3.928, 6.866], [10.059, 7.098, 6.181], [4.615, 9.789, 5.905], [2.078, 10.11, 0.096], [2.477, 3.716, 9.536], [6.01, 7.231, 10.66], [8.319, 7.826, 1.476], [4.043, 5.19, 0.323], [1.133, 5.123, 5.126], [7.904, 1.859, 9.631], [4.465, 10.568, 1.472], [9.543, 5.545, 2.827], [10.706, 8.947, 10.923], [0.984, 2.466, 3.904], [10.076, 2.587, 1.835], [1.11, 6.746, 2.777], [7.113, 2.628, 2.528], [0.86, 0.574, 6.475], [8.107, 3.877, 5.04], [6.413, 4.298, 9.943], [9.901, 7.046, 8.958], [9.194, 9.267, 4.035], [3.205, 5.566, 7.161]]}}, "run_times": ["melt and quench on the learned potential PET-MAD-S 1.6 (with VASP's single points, to correct its pressure), 6 runs (98 to 103 atoms): 3,551 to 8,904 s each on 4 vCPUs (AMD EPYC, Intel Xeon).", "r²SCAN+rVV10 relaxation in VASP, 6 runs (98 to 103 atoms): 440 to 2,833 s each on 16 vCPUs (AMD EPYC, Intel Xeon).", "r²SCAN response to a field in VASP, 4 runs (98 to 103 atoms): 1,126 to 2,408 s each on 16 vCPUs (AMD EPYC, Intel Xeon).", "r²SCAN+rVV10 force constants in VASP, 4 runs (98 to 103 atoms): 699 to 1,013 s each on 16 vCPUs (AMD EPYC, Intel Xeon).", "r²SCAN+rVV10 elastic constants in VASP, 6 runs (98 to 103 atoms): 720 to 1,798 s each on 16 vCPUs (AMD EPYC, Intel Xeon).", "HSE06 levels in VASP, 4 runs (98 to 103 atoms): 127 to 337 s each on 16 vCPUs (AMD EPYC, Intel Xeon).", "r²SCAN optical spectrum in VASP, 4 runs (98 to 103 atoms): 666 to 1,087 s each on 16 vCPUs (AMD EPYC, Intel Xeon).", "r²SCAN response to a field in VASP (again, by damped steps, as the Born charges had missed their sum rule), 2 runs (98 to 103 atoms): 1,337 to 2,322 s each on 16 vCPUs (AMD EPYC, Intel Xeon)."]}